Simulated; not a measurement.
{"formula": "Ac3ScRh2O9", "space_group": "P-3m1", "property": "effective masses", "method": {"name": "r²SCAN without spin–orbit coupling or phonons, as the bare bands' conductivity masses, averaged over each edge's carriers at 300 K", "program": "The DFT code and BoltzTraP2 26.3.1"}, "notes": ["A carrier's mass is the harmonic mean over directions.", "The distance to the next band is the least at one k-point, among the states within 0.1 eV of the edge.", "Coordinates of k are in the reciprocal axes of the conventional cell.", "The remaining notes are on the crystal's structure and ground state.", "In our tests on compounds of Rh, Ir, Pd, Pt or Au with oxygen or a halogen, the gap in r²SCAN was typically 30 to 50% narrower than HSE06's, which may itself be too wide."], "caution": "Some of these results are doubtful; see the notes after them.", "structure": {"cell": {"a": 5.697, "c": 7.002}, "sites": [["Sc", "1a", 0, 0, 0], ["Rh", "2d", "1/3", "2/3", 0.3298], ["Ac", "1b", 0, 0, 0.5], ["Ac", "2d", "1/3", "2/3", 0.8191], ["O", "3f", 0.5, 0, 0.5], ["O", "6i", 0.1677, 0.8323, 0.1692]], "relaxed_in": "r²SCAN", "starting_structure": "a calculated one from the Alexandria database"}, "values": {"electron_mass_mₑ": 0.67, "electron_masses_by_direction_mₑ": {"in the ab plane": 0.68, "along c": 0.67}, "electron_density_of_states_mass_mₑ": 5.0, "effective_density_of_conduction_states_at_300_K_per_cm3": 2.8e+20, "conduction_bottom_at": "Γ", "distance_to_the_next_conduction_band_eV": 0.0, "hole_mass_mₑ": 3.3, "hole_masses_by_direction_mₑ": {"in the ab plane": 3.6, "along c": 2.8}, "hole_density_of_states_mass_mₑ": 11, "effective_density_of_valence_states_at_300_K_per_cm3": 9.3e+20, "valence_top_at": "near k = (0.09, 0.09, 0)", "distance_to_the_next_valence_band_eV": 0.0}, "ground_state": {"method": "r²SCAN", "program": "dft", "energy_above_hull_meV_per_atom": 32, "magnetic_order": "none"}, "notes_on_the_results": {"notes": ["Two bands meet at the conduction bottom, to within 5 meV.", "The valence band comes within 0.02 eV of its top at Γ too.", "The gap of these bands, 1.43 eV, is well under HSE06's with spin–orbit coupling, 2.96, but HSE06 can overstate the gaps of such compounds, so either may be the nearer."], "on_the_method": {"known_error": "We have no test on bands as narrow as its holes', whose masses depend strongly on the functional, and whose real carriers often hop as small polarons."}}, "run_times": {"this_property": ["r²SCAN single point with band energies, 2 runs (15 atoms, 4×4×4 k-mesh): 15 s (bands at 1 k-point) and 21 s (bands at 38 k-points) on 4 vCPUs (Intel Xeon).", "r²SCAN single point with band energies, 5 runs (15 atoms, 4×4×4 k-mesh): from 10 s (bands at 225 k-points) to 30 s (bands at 255 k-points) on 16 vCPUs, summing to 86 s.", "BoltzTraP2, band interpolation and Boltzmann transport (15 atoms, 7 bands, 741 irreducible k-points): 29 s on 4 vCPUs (AMD EPYC).", "Together these used 27 vCPU-minutes."]}}